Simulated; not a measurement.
{"property": "capture of carriers at a defect's level", "host": "Hf₀.₅Zr₀.₅O₂ in hafnia's polar orthorhombic form, with Hf and Zr in alternate (001) planes", "formula": "HfZrO4", "space_group": "Pc", "defect": "Fe on a site of Hf", "symbol": "Fe_Hf", "level": "(+2/+1)", "method": "Every value is calculated by DFT, and not measured, in our plane-wave PAW DFT code. Each is under its method's name: the screened hybrid HSE06; DD-r²SCAN, which is r²SCAN with a share of 1/ε∞ = 0.205 of unscreened exact exchange; the middle-range hybrid HISS; or plain r²SCAN, whose gap is too narrow. The cell has 144 sites, on r²SCAN's lattice, with one mean-value k-point and smooth cutoffs centred on 510 eV (HSE06 and HISS) and 540 eV (DD-r²SCAN and r²SCAN). Each charge's start came from a search of many sites, shapes and spins in r²SCAN and HSE06. HSE06 relaxed those starts. To find two states that a downhill path joins, one charge's structure is then given the other charge and relaxed. Each method relaxed both states at those spins, and followed each along the line through the minima, with closed shells kept unpolarised. Lower electronic states were searched for at both minima's structures, and not at the other points. The points take a looser SCF tolerance than the default, which moved a test's energy by under 0.2 meV. Where the carrier leaves its orbital on the defect, the difference of the two curves is extended as a straight line. Levels have Kumagai and Oba's correction (Phys. Rev. B 89, 195205), and count from that method's own band edges. The ions beyond the cell are added, as a second vibration that a point charge displaces, to the relaxation energies, Huang–Rhys factors, light, barriers and cross-sections. Cross-sections follow Alkauskas, Yan and Van de Walle (Phys. Rev. B 90, 075202), on each method's anharmonic curves. All take HSE06's electron–phonon coupling with the bands within 26 meV of the edge, uncorrected for the cell's charge, and a point charge's Sommerfeld factor at HSE06's harmonic mean mass. That analysis is by our own code. There is no spin–orbit coupling, dispersion term, vibrational entropy or narrowing of the gap by vibrations.", "lab_check": {"result": "This kind missed most of the marks that were set before it was compared with measurements. Only its levels passed. The figures are HSE06's, mostly for Si, Ge and GaN, and no gate oxide or silicon nitride was checked.", "levels": "Passed in HSE06 and DD-r²SCAN, and missed in the other two. 55 of 57 were found, and missed by 0.13 eV on average (10% of the gap), and by up to 0.67. DD-r²SCAN's missed by 0.13, HISS's by 0.18 and r²SCAN's by 0.28. Differences within a host missed by 0.14 eV, which is 90% of their mean size, though those over 0.2 eV had the right sign in 93% of pairs. The only three in oxides (Ga₂O₃ and ZnO) were all about 0.4 eV too shallow (34 to 71% of their depth). HSE06's gaps of GaN and AlN are 8% too narrow, and the other hybrids' 5 to 16% too wide. Oxides' gaps may be further off.", "relaxation_energies": "Missed. 20 were too large by 0.17 eV on average (53% of the measured mean), as an offset and not a factor, and the other hybrids' were larger still. In GaN about 0.07 eV of that comes from how the measured ones are defined. Changes within a host were good to 28%, and those over 0.1 eV had the right sign in 96% of pairs. Ten phonon energies were 37% too low, largely as they leave out the ions beyond the cell.", "light": "Missed. All 16 energies were too low, by 0.45 eV on average (17%; DD-r²SCAN's missed by 12% and HISS's by 11%) and by up to 1.3 in ZnO, though changes over 0.2 eV within a host all had the right sign. Ten widths in GaN were within 11% on average, but their order was unreliable.", "cross_sections": "Missed badly. 30 of 44 got a value. The 16 that release under three times their relaxation energy were off by a median factor of 10, and by up to 10⁵. The other 14 were off by a median factor of about 6,000, and by up to 10¹⁰ or more, nearly all too low, as were all 7 at attractive centres.", "barriers": "Missed. The cross-sections' own had a value for only 11, which missed by 0.02 eV on average, or as much as their size. Of the 16 classical barriers on the curves, 8 were under 0.1 eV, and the rest were 0.12 to 2.3 eV. So a high barrier or a small cross-section here doesn't show that the real capture is slow."}, "known_error": "A random sample, of 69 levels of 25 defects, was repeated in HSE06 in a cell about twice as large, at one k-point. In gaps over 2 eV the levels moved by 0.3% of the gap on average, the relaxation energies by 1.5% of their mean and the barriers by 5% of theirs. In narrower gaps those were 1.3%, 7% and 27%, the last mostly in a few cases. Cross-sections typically moved under twofold, but at worst by over 10⁵ (in Ge). By the later, fuller set of those repeats, about one in nine distances between the minima, and one in seven Huang–Rhys factors, moved by 10% or more. Searching 26 crossings in all coordinates changed their barriers by about 20% of their mean, and lowered 5 by over 0.1 eV. In a small cell, VASP's HSE06 repeated 172 sums of the two relaxation energies to 0.3% of their mean in the wider gaps, and to 0.5% in the narrower. In one more it ended in another electronic state, and was 55% higher. A barrier that rests on an extended curve is rough. Searching 47 defects again, with three times the random moves, found a state that was over 0.1 eV lower at 5 of their 154 stable charges (3%), all in oxides.", "definitions": "Q is the mass-weighted distance along the straight line from the higher charge's minimum (x = 0) to the lower's (x = 1). A charge's relaxation energy is its energy at the other's structure above its own minimum. Its phonon energy is from the cell's curvature along Q about that minimum, and its Huang–Rhys factor counts the phonons in its relaxation. A barrier on the curves is the least classical energy at which the two states meet, with the carrier at its band's edge. Tunnelling or a crossing off the line can make a real activation energy far lower, and a repulsive centre's field adds to it. Marcus's is (released − λ)²/4λ, for the mean relaxation energy λ, where the two are within twofold. A capture is inverted if it releases more than the final charge's relaxation energy. Light's energies are vertical ones, between the level and that band's edge. They're given where they lie in the gap and both charges keep the carrier on the defect, and don't show that it glows. A width is at half height, for a Gaussian. It takes one vibration along the line for all those in the cell, and so is narrower than they would give wherever soft and stiff ones both take part. A cross-section is for direct capture by many phonons alone, into one final structure, and is the coefficient over √(3kT/m), with the density-of-states mass. It leaves out capture through excited or hydrogen-like states, other vibrations, Auger capture and light, so a real one can be far larger. The carrier is taken to be in its band, though many oxides trap holes by themselves. A host's atom between the sites, with an empty site beside it, has sometimes just swung aside by about 1 Å, with its bonds whole. A small v is a vacancy.", "notes_with_values_in_HSE06_unless_they_name_another_method": ["In this host HSE06 traps a hole with no defect, about 0.35 eV from its band's edge. So a defect binds one only by as much as its level is deeper than that.", "Some of these results are doubtful; see the notes after them."], "band_gap_eV": {"HSE06": 5.62, "DD-r²SCAN": 6.33, "HISS": 6.49, "r²SCAN": 4.47}, "level_above_valence_band_eV": {"HSE06": 0.63, "DD-r²SCAN": 0.67, "HISS": 0.56, "r²SCAN": 0.49}, "distance_between_the_minima_u½Å": {"HSE06": 2.86, "DD-r²SCAN": 2.86, "HISS": 2.79, "r²SCAN": 2.91}, "longest_move_of_an_atom_Å": {"HSE06": 0.25, "DD-r²SCAN": 0.43, "HISS": 0.43, "r²SCAN": 0.26}, "part_of_each_relaxation_energy_from_ions_beyond_the_cell_eV": 0.29, "states": [{"charge": 2, "net_spin_μB": 4, "structure_in_HSE06": "One Fe lies 0.45 Å from a 7-fold site of Hf, with 6 O at 1.79 to 1.94 Å. Of the host's other atoms, these have drawn apart: Hf–O from 2.14 to 2.78 Å.", "relaxation_is_a_rough_one_from_an_extended_curve_in": "DD-r²SCAN and r²SCAN", "relaxation_energy_eV": {"HSE06": 0.99, "DD-r²SCAN": 0.96, "HISS": 0.93, "r²SCAN": 0.97}, "phonon_energy_meV": {"HSE06": 33, "DD-r²SCAN": 36, "HISS": 35, "r²SCAN": 31}, "Huang_Rhys_factor": {"HSE06": 25.0, "DD-r²SCAN": 22.0, "HISS": 22.0, "r²SCAN": 25.0}}, {"charge": 1, "net_spin_μB": 5, "structure_in_HSE06": "One Fe lies 0.36 Å from a 7-fold site of Hf, with 6 O at 1.82 to 2.25 Å.", "relaxation_energy_eV": {"HSE06": 1.28, "DD-r²SCAN": 1.47, "HISS": 1.58, "r²SCAN": 1.17}, "phonon_energy_meV": {"HSE06": 30, "DD-r²SCAN": 36, "HISS": 38, "r²SCAN": 28}, "Huang_Rhys_factor": {"HSE06": 37.0, "DD-r²SCAN": 36.0, "HISS": 37.0, "r²SCAN": 35.0}}], "electron_capture": {"reaction": "Fe_Hf(+2) + e⁻ → Fe_Hf(+1)", "centre": "attractive", "energy_released_eV": {"HSE06": 4.99, "DD-r²SCAN": 5.66, "HISS": 5.94, "r²SCAN": 3.97}, "barrier_rests_on_an_extended_curve_in": "HSE06, DD-r²SCAN, HISS and r²SCAN", "barrier_on_the_curves_eV": {"HSE06": "over 2.5", "DD-r²SCAN": "over 2.5", "HISS": "over 2.5"}, "Marcus's_barrier_eV": {"HSE06": "over 2.5", "DD-r²SCAN": "over 2.5", "HISS": "over 2.5", "r²SCAN": 1.96}, "emitted_light_eV": {"HSE06": 3.71, "DD-r²SCAN": 4.19, "HISS": 4.36, "r²SCAN": 2.8}, "its_width_at_0_K_eV": {"HSE06": 0.57, "HISS": 0.61, "r²SCAN": 0.52}, "doubts_on_the_cross_section": "In HSE06 the capture releases over three times its relaxation energy, where one vibration gives far too little, and other routes usually take over. An attractive centre often captures much faster through its hydrogen-like states.", "direct_multiphonon_cross_section_at_300_K_cm²": {"HSE06": "under 1e-24", "r²SCAN": "under 1e-24"}, "in_HSE06": {"coupling_eV_per_u½Å": 0.019, "coupling_taken_at": "Fe_Hf(+1)", "Sommerfeld_factor_at_300_K": 18.0}}, "hole_capture": {"reaction": "Fe_Hf(+1) + h⁺ → Fe_Hf(+2)", "centre": "repulsive", "energy_released_eV": {"HSE06": 0.63, "DD-r²SCAN": 0.67, "HISS": 0.56, "r²SCAN": 0.49}, "barrier_rests_on_an_extended_curve_in": "DD-r²SCAN", "barrier_on_the_curves_eV": {"HSE06": 0.05, "DD-r²SCAN": 0.03, "HISS": 0.06, "r²SCAN": 0.07}, "Marcus's_barrier_eV": {"HSE06": 0.06, "DD-r²SCAN": 0.06, "HISS": 0.1, "r²SCAN": 0.08}, "absorbed_light_that_frees_the_carrier_eV": {"HSE06": 1.91, "DD-r²SCAN": 2.14, "HISS": 2.13, "r²SCAN": 1.67}, "direct_multiphonon_cross_section_at_300_K_cm²": {"HSE06": 6.2e-17, "r²SCAN": 2.4e-17}, "in_HSE06": {"coupling_eV_per_u½Å": 0.026, "coupling_taken_at": "Fe_Hf(+2)", "Sommerfeld_factor_at_300_K": 0.016, "coefficient_at_300_K_cm³_per_s": 4.6e-10, "cross_section_cm²": {"150 K": 1.5e-17, "450 K": 1.2e-16}, "its_activation_energy_near_300_K_eV": 0.05}}, "agreement_between_methods": {"the_level_lies": {"in the gap's lower half": "HSE06, DD-r²SCAN, HISS and r²SCAN"}, "the_lower_barrier_on_the_curves_is": {"the hole's": "HSE06, DD-r²SCAN, HISS and r²SCAN"}, "the_electron's_capture_is": {"inverted": "HSE06, DD-r²SCAN, HISS and r²SCAN"}, "the_hole's_capture_is": {"not inverted": "HSE06, DD-r²SCAN, HISS and r²SCAN"}, "range_of_λ_among_the_hybrids_as_percent_of_its_mean": 10}, "atoms_in_HSE06": {"orbital_that_takes_the_carrier": "By Löwdin's projections at x = 0.5 and one k-point, which can make like atoms differ, it has 26% on O2 (mostly p), 24% on Fe1 (mostly d), 16% on O6 (mostly p), 7% on O3 (mostly p) and 5% on O4 (mostly p), and 1% on the half of the atoms that is furthest from the defect.", "bonds_and_near_distances_that_change_most_Å_from_+2_to_+1": ["O6–Fe1 1.940 → 2.252", "Zr2–O3 2.657 → 2.457", "O2–Fe1 1.826 → 2.003", "O6–Hf1 2.378 → 2.212", "Hf2–O1 2.783 → 2.619", "O6–Zr1 2.345 → 2.212"], "columns": "atom | place at x = 0, in Å from the defect's middle | move to x = 1, in Å | moments at x = 0 and 1, in μB | Bader charges likewise", "nearest_atoms": ["Fe1 | 0.00 0.00 0.00 | -0.13 -0.05 0.00 | 2.71 3.48 | 2.03 2.01", "O1 | -0.89 -1.24 -0.93 | -0.07 -0.14 0.01 | 0.73 0.62 | -0.76 -0.87", "O2 | 0.21 -1.00 1.51 | 0.01 -0.06 0.18 | 0.02 0.17 | -1.14 -1.29", "O3 | -1.42 0.91 0.76 | -0.14 -0.04 0.08 | 0.02 0.03 | -1.15 -1.24", "O4 | 1.03 1.21 0.99 | -0.09 -0.01 -0.04 | -0.04 -0.01 | -1.21 -1.25", "O5 | 1.31 -1.05 -0.84 | -0.07 -0.01 -0.01 | 0.41 0.45 | -0.99 -1.02", "O6 | 0.59 1.19 -1.42 | 0.17 0.13 -0.14 | 0.01 0.08 | -1.23 -1.35", "Hf1 | 2.34 2.32 -0.28 | -0.03 -0.04 -0.04 | 0.00 0.01 | 2.78 2.78", "Zr1 | 1.97 -0.06 -2.84 | -0.02 0.05 -0.01 | 0.01 0.01 | 2.74 2.74", "Zr2 | -3.31 -0.15 2.29 | 0.01 0.03 -0.02 | 0.00 0.00 | 2.75 2.75", "Hf2 | -3.08 -2.81 -0.20 | 0.03 0.01 0.00 | 0.01 0.01 | 2.77 2.77", "O7 | 1.37 -1.12 4.02 | 0.05 0.05 0.09 | -0.01 0.01 | -1.37 -1.37"]}, "curves_in_HSE06": {"columns": "x | Q in u½Å | the cell's energy in eV above its own minimum, of Fe_Hf(+2) | of Fe_Hf(+1). Brackets mark a point that the curve leaves out, as one charge's electrons are changing their state there or before it, and a dash one that wasn't obtained.", "points": ["-1.29 | -3.69 | 2.641 | –", "-1.00 | -2.86 | 1.438 | –", "-0.70 | -2.00 | 0.636 | –", "-0.39 | -1.12 | 0.181 | (1.819)", "0.00 | 0.00 | 0.000 | 0.997", "0.25 | 0.71 | 0.059 | 0.543", "0.50 | 1.43 | 0.217 | 0.233", "0.75 | 2.14 | 0.444 | 0.056", "1.00 | 2.86 | 0.702 | 0.000", "1.39 | 3.97 | (0.956) | 0.129", "1.85 | 5.28 | – | 0.590", "2.32 | 6.62 | – | 1.398", "2.81 | 8.02 | – | 2.595"]}, "host_crystal": {"primitive_cell_Å": ["0.0000 5.0511 0.0000", "-0.0077 0.0000 5.0781", "5.2654 0.0000 -0.0080"], "supercell_matrix": [[-2, 1, -1], [1, -2, -1], [-1, -2, 1]], "nearest_image_Å": 12.5, "means_over_directions_in_r²SCAN": {"optical_permittivity": 4.88, "static_permittivity": 23.6, "mean_longitudinal_optical_phonon_meV": 83}, "masses_of_one_band_and_valley_in_HSE06": {"electron": {"density_of_states": 1.8, "harmonic_mean": 1.8}, "hole": {"density_of_states": 2.5, "harmonic_mean": 1.7}}}, "notes_on_the_results": {"notes_with_values_in_HSE06_unless_they_name_another_method": ["The search for starts, in HSE06 or r²SCAN, met a state well under its own lowest Fe_Hf(+2), at this charge or another, in which the host had rearranged further or another defect had formed. That state wasn't taken as a start.", "This Fe_Hf(+1) lies 0.09 eV above the lowest that was found at that charge, and so is metastable. The level between the two charges' lowest states is at 0.54 eV from the valence band's edge.", "The search for starts, in HSE06 or r²SCAN, met a state well under its own lowest Fe_Hf(+1), at this charge or another, in which the host had rearranged further or another defect had formed. That state wasn't taken as a start.", "At the other charge's structure Fe_Hf(+1) has a lower electronic state than the one whose values are given: by 0.21 eV in HSE06 (net spin 3 μB), 0.13 eV in DD-r²SCAN (net spin 3 μB), 0.41 eV in HISS (net spin 3 μB) and 0.68 eV in r²SCAN (net spin 3 μB).", "In DD-r²SCAN and HISS an atom ended over 0.25 Å from its start, so the values are for another structure than HSE06's.", "In DD-r²SCAN the carrier changes its orbital on the defect between the minima. The curves keep to one orbital, so barriers beyond that change are less sure.", "With no defect, this host traps two holes in HSE06 as an O–O bond, and this level is little deeper than that, if at all. "]}, "run_times": ["HSE06 relaxation and search for lower electronic states in our DFT code, 4 runs (144 atoms): 36 to 63 s each on one H100.", "HSE06 in our DFT code: both charges' relaxations, the points of both curves, and the searches for lower electronic states (144 atoms): 308 s on one H100.", "HSE06 relaxation of the perfect supercell, and band edges in the primitive cell, in our DFT code (144 atoms): 24 s on one H200.", "HSE06 electron–phonon couplings with the band edges in our DFT code (144 atoms): 184 s on one H100.", "DD-r²SCAN in our DFT code: both charges' relaxations, the points of both curves, and the searches for lower electronic states (144 atoms): 533 s on one H100.", "DD-r²SCAN relaxation of the perfect supercell, and band edges in the primitive cell, in our DFT code (144 atoms): 24 s on one H200.", "HISS in our DFT code: both charges' relaxations, the points of both curves, and the searches for lower electronic states (144 atoms): 487 s on one H100.", "HISS relaxation of the perfect supercell, and band edges in the primitive cell, in our DFT code (144 atoms): 34 s on one H200.", "r²SCAN in our DFT code: both charges' relaxations, the points of both curves, and the searches for lower electronic states (144 atoms): 1,166 s on 32 vCPUs (AMD EPYC 9755).", "r²SCAN relaxation of the perfect supercell, and band edges in the primitive cell, in our DFT code (144 atoms): 17 s on 32 vCPUs (AMD EPYC)."]}